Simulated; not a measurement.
{"formula": "Ca3TeO6", "space_group": "R3", "property": "band gap under pressure", "method": {"name": "r²SCAN, from cells of slightly less and more volume with the shape and atoms relaxed, at 0 K", "program": "dft", "known_error": "In our tests of r²SCAN on nine mostly stiff crystals without moments, the gap's dE/d ln V was on average 1.0 eV from the measured one and its dE/dP 7 meV per GPa, though a soft crystal's error per GPa can be many times that."}, "notes": ["The slopes leave out spin–orbit coupling, which can change them.", "The remaining notes are on the crystal's structure and ground state.", "The gap in r²SCAN is typically 20 to 30% too narrow, by our tests."], "caution": "The crystal's structure or ground state is in some doubt; see the notes after the results.", "values": {"gap_slope_with_pressure_meV_per_GPa": 73.1, "gap_slope_with_log_volume_eV": -7.88, "least_direct_gap_slope_with_log_volume_eV": -8.87, "hydrostatic_bulk_modulus_GPa": 108}, "structure": {"cell": {"a": 5.683, "c": 14.354}, "sites": [["Ca", "3a", 0, 0, 0], ["Ca", "3a", 0, 0, 0.2253], ["Ca", "3a", 0, 0, 0.4968], ["Te", "3a", 0, 0, 0.7171], ["O", "9b", 0.022, 0.6102, 0.4551], ["O", "9b", 0.0845, 0.3807, 0.3007]], "relaxed_in": "r²SCAN", "starting_structure": "a calculated one from the Alexandria database"}, "ground_state": {"method": "r²SCAN", "program": "dft", "energy_above_hull_meV_per_atom": 32, "band_gap_eV": 4.17, "band_gap_with_spin_orbit_eV": 4.17, "magnetic_order": "none"}, "notes_on_the_results": {"notes": ["With 2% less and more volume (steps of 0.02 in ln V), and the shape and atoms relaxed, the pressure changes by +2.23 and −2.08 GPa, which is a bulk modulus of 108 GPa. Each 1% of volume changes a by 0.19% and c by 0.62%.", "The r²SCAN gap changes by +161 meV when squeezed and by −154 meV when stretched, so dE/d ln V is −7.88 eV and dE/dP is 73.1 meV per GPa.", "The least direct gap changes by +182 meV when squeezed and by −173 meV when stretched, so its dE/d ln V is −8.87 eV and its dE/dP is 82.3 meV per GPa.", "The remaining notes are on the crystal's structure and ground state.", "The crystal lies 32 meV per atom above another structure of this formula, one built by analogy with a form of Mg₃TeO₆, in space group R-3.", "Another structure of this formula, one from the Materials Project in space group P2_1/c, lies 30 meV per atom below the crystal."]}, "run_times": {"this_property": ["r²SCAN relaxation in a fixed cell, 7 runs (10 atoms, 7×7×7 k-mesh): from 14 s (2 steps) to 23 s (5 steps) on 16 vCPUs (Intel Xeon), summing to 2.0 min.", "r²SCAN single point with band energies, 3 runs (10 atoms, 4×4×4 k-mesh, bands at 44 k-points): 16 to 18 s each on 4 vCPUs (Intel Xeon), summing to 51 s.", "Together these used 36 vCPU-minutes."]}}